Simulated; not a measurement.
{"formula": "NaBePO4", "space_group": "P2_1/c", "property": "relaxed structure and ground state", "method": {"name": "revPBE", "program": "dft", "in_general": "The crystal is relaxed with density functional theory in a plane-wave PAW code, using revPBE, a GGA functional, with spin. DFT starts from a learned potential's guess (PET-MAD or PET-OMat) where that lies near the starting structure, and from the starting structure too where the guess goes far. A few collinear magnetic orders are tried wherever a moment survives, and the relaxation keeps the starting symmetry unless such an order lowers it. All this is at 0 K, for perfectly ordered crystals, without zero-point energy, spin–orbit coupling, a Hubbard U or long-range dispersion forces."}, "structure": {"cell": {"a": 8.333, "b": 8.01, "c": 16.738, "beta": 119.75}, "sites": [["Na", "4e", 0.0033, -0.0017, 0.2497], ["Na", "4e", 0.2958, 0.0295, 0.0689], ["Na", "4e", 0.3586, 0.0254, 0.5866], ["Be", "4e", 0.0154, 0.1697, 0.4186], ["Be", "4e", 0.321, 0.1701, 0.2415], ["Be", "4e", 0.3407, 0.6694, 0.4097], ["P", "4e", 0.0234, 0.7077, 0.9187], ["P", "4e", 0.32, 0.7116, 0.7386], ["P", "4e", 0.3393, 0.2083, 0.9091], ["O", "4e", 0.0672, 0.2472, 0.521], ["O", "4e", 0.0946, 0.5246, 0.9338], ["O", "4e", 0.1209, 0.233, 0.6847], ["O", "4e", 0.1301, 0.2246, 0.8784], ["O", "4e", 0.1914, 0.6736, 0.4473], ["O", "4e", 0.2085, 0.6718, 0.1543], ["O", "4e", 0.255, 0.7325, 0.8109], ["O", "4e", 0.2818, 0.5273, 0.7044], ["O", "4e", 0.3783, 0.0265, 0.8912], ["O", "4e", 0.391, 0.1711, 0.3524], ["O", "4e", 0.4567, 0.2484, 0.5138], ["O", "4e", 0.4697, 0.2496, 0.2143]], "relaxed_in": "revPBE", "starting_structure": "a measured one from the Crystallography Open Database", "before_relaxation": {"space_group": "P2_1/c", "cell": {"a": 8.178, "b": 7.818, "c": 16.312, "beta": 120.09}, "sites": [["Na", "4e", 0.0022, 0.0046, 0.2499], ["Na", "4e", 0.2945, 0.0305, 0.0682], ["Na", "4e", 0.3573, 0.0288, 0.5881], ["Be", "4e", 0.0199, 0.1693, 0.419], ["Be", "4e", 0.3191, 0.1699, 0.2411], ["Be", "4e", 0.3419, 0.671, 0.409], ["P", "4e", 0.0256, 0.7098, 0.9187], ["P", "4e", 0.3178, 0.7142, 0.7372], ["P", "4e", 0.3395, 0.2113, 0.9084], ["O", "4e", 0.0699, 0.248, 0.5223], ["O", "4e", 0.1021, 0.5276, 0.9358], ["O", "4e", 0.1193, 0.2314, 0.6855], ["O", "4e", 0.1279, 0.223, 0.8762], ["O", "4e", 0.1922, 0.6674, 0.4473], ["O", "4e", 0.2092, 0.6652, 0.1542], ["O", "4e", 0.2505, 0.7322, 0.8094], ["O", "4e", 0.2775, 0.5298, 0.7006], ["O", "4e", 0.3836, 0.0299, 0.8904], ["O", "4e", 0.3921, 0.1645, 0.353], ["O", "4e", 0.4534, 0.2466, 0.5134], ["O", "4e", 0.4707, 0.2499, 0.2137]]}}, "values": {"volume_Å3_per_atom": 11.55, "density_g_per_cm3": 2.61, "formation_energy_eV_per_atom": -2.317, "band_gap_eV": 5.57, "least_direct_gap_eV": 5.57, "magnetic_order": "none"}, "measured": ["The calculation began from the structure of COD 9009570 (Tschermaks Mineralogische und Petrographische Mitteilungen 20 1 1973)."], "notes_on_the_results": {"notes": ["Relaxed NaBePO₄: space group P2_1/c, 84 atoms in the primitive cell, 11.55 Å³ per atom, 2.61 g/cm³", "Neighbours: Na1 has 12 O at 2.58 to 3.23 Å and 3 Be (1 at 3.05 and 2 at 3.10 Å) [distorted NaO₁₂ icosahedron; 3 more O at 3.87 to 3.88 Å]. Na2 has 6 O at 2.37 to 2.76 Å [1 more O at 3.18 Å]. Na3 has 6 O at 2.40 to 2.76 Å [2 more O at 3.25 to 3.29 Å]. Be1, Be2 and Be3 have 4 O at 1.64 to 1.67 Å [BeO₄ tetrahedron, angles 106 to 115°]. P1, P2 and P3 have 4 O at 1.55 to 1.56 Å. O1, O2, O4, O8 and O9 have 1 P at 1.55 to 1.56 Å, 1 Be at 1.65 to 1.67 Å and 2 Na (1 at 2.37 to 2.58 and 1 at 2.76 to 2.90 Å). O3, O7, O11 and O12 have 1 P at 1.55 to 1.56 Å, 1 Be at 1.64 to 1.67 Å and 2 Na at 2.52 to 2.85 Å. O5 and O10 have 1 P at 1.56 Å, 1 Be at 1.65 Å and 2 Na (1 at 2.40 to 2.41 and 1 at 3.13 to 3.19 Å). O6 has 1 P at 1.56 Å, 1 Be at 1.65 Å and 1 Na at 2.60 Å. The shortest Na–Be distance is 3.01 Å, Na–P 3.19 Å, Na–Na 3.59 Å and Be–Be 3.95 Å.", "Formation energy: −2.317 eV per atom, from bcc Na (space group Im-3m), hcp Be (space group P6_3/mmc), black P (space group Cmce; measured enthalpies usually start from red P or else from white P, which lies higher) and O₂ molecules.", "Magnetism: no moments survive from a start with parallel spins.", "Band gap (revPBE): 5.57 eV, direct, at Γ."]}, "run_times": {"this_calculation": ["The learned potential PET-MAD, first guess at the structure, which DFT may not use (84 atoms): 14 s on 4 vCPUs (Intel Xeon).", "revPBE single point, 2 runs (84 atoms): 15 s (12 k-points, spin-polarised) and 21 s (48 k-points) on 16 vCPUs (AMD EPYC).", "revPBE relaxation (84 atoms, 12 k-points, 6 steps): 21 s on 16 vCPUs (AMD EPYC).", "revPBE single point with band energies, 2 runs (84 atoms, 12 k-points): 12 s (bands at 5 k-points) and 86 s (bands at 43 k-points) on 16 vCPUs.", "Together these used 42 vCPU-minutes."]}}